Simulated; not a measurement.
{"formula": "YFe2", "space_group": "Fd-3m", "property": "relaxed structure and ground state", "method": {"name": "HSEsol", "program": "dft", "in_general": "The crystal is relaxed with density functional theory in a plane-wave PAW code, using HSEsol, a hybrid of PBEsol with a quarter of exact exchange at short range, with spin. DFT starts from a learned potential's guess (PET-MAD or PET-OMat) where that lies near the starting structure, and from the starting structure too where the guess goes far. A few collinear magnetic orders are tried wherever a moment survives, and the relaxation keeps the starting symmetry unless such an order lowers it. All this is at 0 K, for perfectly ordered crystals, without zero-point energy, spin–orbit coupling, a Hubbard U or long-range dispersion forces. Here r²SCAN relaxes each crystal first and searches its magnetic orders. HSEsol then relaxes it again on a coarser k-mesh, and its energy is corrected to the usual mesh by the change that r²SCAN shows between the two. In HSE06, where we tested it, that leaves an error of about 2 meV per atom in an insulator, and up to 20 in a metal. Where both functionals give a crystal no moments and a gap of over 0.15 eV, and r²SCAN shows that the coarser mesh displaces its structure, that is corrected in the same way.", "caveats": ["In a magnetic alloy or element, HSEsol has several states of the d orbitals, and one of lower symmetry may lie below this one. In our tests in HSE06 one did in four of eight such metals, by 0.04 to 0.21 eV per atom.", "HSEsol keeps HSE06's screening length, which HSE06's authors chose partly by its agreement with 13 solids' measured band gaps."]}, "notes": ["HSEsol began from r²SCAN's result, and ran on a coarser k-mesh. Its energy is corrected to the usual mesh by the change that r²SCAN shows between the two, which in a metal leaves it uncertain by 5 to 20 meV per atom."], "structure": {"origin_choice": 2, "cell": {"a": 7.418}, "sites": [["Y", "8a", 0.125, 0.125, 0.125], ["Fe", "16d", 0.5, 0.5, 0.5]], "relaxed_in": "HSEsol", "starting_structure": "a calculated one from the Materials Project", "before_relaxation": {"space_group": "Fd-3m", "origin_choice": 2, "cell": {"a": 7.349}, "sites": [["Y", "8a", 0.125, 0.125, 0.125], ["Fe", "16d", 0.5, 0.5, 0.5]]}}, "values": {"volume_Å3_per_atom": 17.01, "density_g_per_cm3": 6.53, "formation_energy_eV_per_atom": 0.126, "band_gap_eV": 0.0, "magnetic_order": "ferrimagnetic", "net_spin_moment_μB_per_formula_unit": 3.91, "largest_atomic_spin_moment_μB": 2.92}, "notes_on_the_results": {"notes": ["Relaxed YFe₂: space group Fd-3m, 6 atoms in the primitive cell, 17.01 Å³ per atom, 6.53 g/cm³", "Neighbours: Y has 12 Fe at 3.08 Å and 4 Y at 3.21 Å. Fe has 6 Fe at 2.62 Å and 6 Y at 3.08 Å [icosahedron].", "Formation energy: 0.126 eV per atom, from hcp Y (space group P6_3/mmc, ferromagnetic in the lowest state that our search found in HSEsol, unlike the real metal) and ferromagnetic bcc Fe (space group Im-3m).", "Magnetism: ferrimagnetic, with a net moment of 3.91 μB per formula unit (μ₀M = 0.892 T). The moments within atomic spheres, whose radii are about 0.4 of each atom's shortest bond and so grow with it, are Y −0.69, Fe 2.92 μB. This order is the lowest that a search in r²SCAN found from seven collinear starts. In r²SCAN itself, the best order whose large Fe spins aren't parallel lies 81 meV per Fe above the state whose large Fe spins are parallel.", "A second start, with a U on the open shells, didn't converge in at least one of the states that were compared. So a lower state may have been missed, which can lie 0.2 eV per atom below this one. In a magnetic alloy or element, HSEsol has several states of the d orbitals, and one of lower symmetry may lie below this one. In our tests in HSE06 one did in four of eight such metals, by 0.04 to 0.21 eV per atom.", "r²SCAN had relaxed the crystal to 16.62 Å³ per atom.", "Band gap (HSEsol): none, so it is a metal."]}, "run_times": {"this_calculation": ["r²SCAN single point, 2 runs (6 atoms, spin-polarised): 6 s (7×7×7 k-mesh, light settings) and 7 s (5×5×5 k-mesh) on 4 vCPUs.", "r²SCAN relaxation, 2 runs (spin-polarised): 8 s (6 atoms, 432 k-points, 6 steps) and 39 s (12 atoms, 196 k-points, 7 steps) on 4 vCPUs (AMD EPYC 9R45).", "r²SCAN relaxation (12 atoms, 245 k-points, spin-polarised, 6 steps): 30 s on 16 vCPUs (Intel Xeon).", "r²SCAN single point, 13 runs: from 4 s (6 atoms, 7×7×7 k-mesh, light settings) to 64 s (12 atoms, 500 k-points, spin-polarised) on 4 vCPUs, summing to 3.3 min.", "r²SCAN single point (12 atoms, 500 k-points, spin-polarised): 18 s on 16 vCPUs (Intel Xeon).", "HSEsol single point, 3 runs (spin-polarised): from 32 s (6 atoms, 128 k-points) to 3.9 min (12 atoms, 64 k-points) on 16 vCPUs, summing to 5.0 min.", "HSEsol single point, with its SCF unconverged, 2 runs (12 atoms, 64 k-points, spin-polarised): 63 to 73 s each on 16 vCPUs.", "HSEsol relaxation, 2 runs (spin-polarised): 2.5 min (6 atoms, 128 k-points, 4 steps) and 11 min (12 atoms, 64 k-points, 6 steps) on 16 vCPUs.", "Together these used 6.0 vCPU-hours."]}}